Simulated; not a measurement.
{"conductor": "Ta (bcc)", "boundary": "Σ7 (321)[-111] symmetric tilt boundary", "disorientation_deg": 38.2, "series": ["The resistance of grain boundaries in Ta (bcc): symmetric tilt about [-111]", "The resistance of grain boundaries in Ta (bcc): symmetric tilt about [11-2]", "The resistance of the Σ7 (321)[-111] symmetric tilt boundary in cubic conductors"], "method": "Landauer transmission at zero bias between two semi-infinite perfect crystals, from plane-wave PAW DFT in our DFT code, in r²SCAN, PBEsol, LAK (the meta-GGA of Lebeda, Aschebrock and Kümmel) and PBEsol+SOC (with spin–orbit coupling), all on one structure. The junction's potential comes from a slab of 54 atoms, with about 15 Å or more of each crystal, k-points that span 38 Å or more, a Gaussian smearing of 0.1 eV and no search for lower electronic states. Each crystal's potential comes from a bulk run of its own. The plane waves fade out smoothly around 330 eV in r²SCAN, 300 eV in PBEsol, 570 eV in LAK and 300 eV in PBEsol+SOC. The conductance per area, G, is averaged over the electrons' energies at 300 K, with the atoms at rest, and is summed over 677 inequivalent k-points in r²SCAN, which the program refined. With G₁ and G₂ the perfect crystals' ballistic conductances, the specific resistance is 1/G − (1/G₁ + 1/G₂)/2, a formula that takes the arriving electrons' directions to be randomised. 1 fΩ m² is 10⁻¹⁵ Ω m². In r²SCAN, PBEsol, LAK and PBEsol+SOC we left out the program's second self-consistent run, at 300 K and on refined k-points.", "structure_found_by": "The clean boundary is flat, ordered and at 0 K. 2,193 trials on interatomic potentials, ranked by the learned potential PET-MAD, proposed its forms. r²SCAN relaxed the best in a periodic bicrystal, whose boundaries are about 12 Å apart, and this is the lowest that ended soundly, or the simplest that ties with it. It was then set between two perfect crystals at r²SCAN's lattice, which were held at the offset of that bicrystal's grains, and r²SCAN relaxed the 18 Å between them again, in a slab with about 7 Å or more of each.", "tests": "On 15 ordered grain boundaries in 11 conductors, 25 Å of each crystal in the slab changed the resistance by at most 0.5%. Relaxing a region about 10 Å thicker around each of those boundaries changed its resistance by at most 2%. As a second code, SIESTA with TBtrans repeated 200 of our smaller ordered boundaries in PBEsol, on the same structures and by the same formula. Of those, 95 had a guest, and 183 were drawn at random. It gave no result on 2 more. Our DFT code's whole resistance differed from SIESTA's by a median 1.3%, and by at most 20%.", "lab_check": "This method missed its lab check. As a share of what measured polycrystals show for each boundary crossed, which is itself uncertain by up to twofold, the median resistance of clean coincidence boundaries was about 90% in Al, 20% in Cu and 20% in Ni. Against less certain measurements it was about 50% in Au and 80% in Mo. Aluminium's coherent twin resisted 9 times as much as in its one measurement, in each of two programs. Earlier studies by this method missed too, as real boundaries in bulk metals resisted more than the calculated ones.", "results": {"r²SCAN": {"specific_resistance_fOhm_m2": 0.696, "conductance_per_fOhm_m2": 0.7837, "perfect_crystal's_ballistic_conductance_per_fOhm_m2": 1.72, "percent_of_channels_reflected": 54.6, "program's_estimate_of_the_k_sum's_error_in_the_conductance_percent": 0.6}, "PBEsol": {"specific_resistance_fOhm_m2": 0.651, "conductance_per_fOhm_m2": 0.8217, "perfect_crystal's_ballistic_conductance_per_fOhm_m2": 1.77, "percent_of_channels_reflected": 53.5, "program's_estimate_of_the_k_sum's_error_in_the_conductance_percent": 0.8}, "LAK": {"specific_resistance_fOhm_m2": 0.752, "conductance_per_fOhm_m2": 0.7343, "perfect_crystal's_ballistic_conductance_per_fOhm_m2": 1.64, "percent_of_channels_reflected": 55.3, "program's_estimate_of_the_k_sum's_error_in_the_conductance_percent": 0.7}, "PBEsol+SOC": {"specific_resistance_fOhm_m2": 0.664, "conductance_per_fOhm_m2": 0.8115, "perfect_crystal's_ballistic_conductance_per_fOhm_m2": 1.76, "percent_of_channels_reflected": 53.9, "program's_estimate_of_the_k_sum's_error_in_the_conductance_percent": 0.8}}, "range_across_methods_as_percent_of_their_mean": 14.6, "resistivity_that_one_such_boundary_across_a_line_every_10_nm_would_add_uOhm_cm": {"r²SCAN": 6.96, "PBEsol": 6.51, "LAK": 7.52, "PBEsol+SOC": 6.64}, "copper_calculated_likewise": {"boundary": "Σ5 (210)[001] symmetric tilt boundary", "specific_resistance_fOhm_m2": {"r²SCAN": 0.142, "PBEsol": 0.14, "LAK": 0.146}, "this_boundary's_over_that": {"r²SCAN": 4.9, "PBEsol": 4.6, "LAK": 5.2}}, "the_boundary": {"about": "In r²SCAN, for the clean boundary in the periodic bicrystal. A bond joins atoms within 3.99 Å. An atom is disturbed if its neighbours lie, as a root mean square, over a tenth of the shortest bond from their places in either grain.", "lattice_constants_A": [3.305, 3.305, 3.305], "energy_J_m2": 1.229, "excess_volume_A3_per_A2": 0.09, "repeat's_area_A2": 20.4, "the_boundary's_plane_is": "no mirror or glide plane", "disturbed_atoms_per_nm2": 29.4, "net_bonds_missing_per_nm2": 0.0, "shortest_distances_A": {"bicrystal": {"Ta–Ta": 2.64}, "bulk": {"Ta–Ta": 2.86}}}, "its_electrons": {"method": "r²SCAN", "percent_reflected_at_0.15_eV_below_the_Fermi_level_at_it_and_0.15_eV_above": [55, 55, 55], "least_and_most_Bader_charge_e": {"between_the_crystals": {"Ta": [-0.19, 0.13]}, "in_the_lower_crystal": {"Ta": 0.0}}}, "structure": {"repeat_in_the_plane_A": [[2.8621, 0.0, 0.0], [-0.954, 7.1392, 0.0]], "lower_crystal": {"fills_the_heights_below_A": 3.917, "vectors_A": [[2.8621, 0.0, 0.0], [-0.954, 7.1392, 0.0], [-0.954, 2.5497, 0.8833]], "atoms_A": [["Ta", 1.242, 2.495, 6.125]]}, "atoms_between_A": [["Ta", 2.207, 4.53, 4.358], ["Ta", 1.235, 7.074, 5.252], ["Ta", 1.24, 2.521, 6.113], ["Ta", 0.319, 5.033, 7.052], ["Ta", 0.243, 0.421, 7.834], ["Ta", 2.219, 3.025, 8.75], ["Ta", 1.351, 5.486, 9.89], ["Ta", 1.127, 0.849, 10.323], ["Ta", 0.325, 3.346, 11.392], ["Ta", 2.433, 1.014, 12.723], ["Ta", -0.35, 5.61, 12.929], ["Ta", 0.822, 3.207, 14.179], ["Ta", 1.528, 0.528, 15.148], ["Ta", 1.651, 5.163, 15.885], ["Ta", -0.298, 2.65, 16.823], ["Ta", 0.64, 0.054, 17.703], ["Ta", 0.674, 4.642, 18.574], ["Ta", 1.618, 2.109, 19.464], ["Ta", 1.624, 6.684, 20.334], ["Ta", -0.285, 4.133, 21.24]], "upper_crystal": {"fills_the_heights_above_A": 21.674, "vectors_A": [[-2.8621, 0.0, 0.0], [0.954, -7.1392, 0.0], [0.954, -2.5497, 0.8833]], "atoms_A": [["Ta", 0.666, 4.644, 18.583]]}}, "run_times": ["r²SCAN relaxation between two leads, in our DFT code (36 atoms): 87 s on 16 vCPUs (AMD EPYC).", "r²SCAN transmission in our DFT code (54 atoms): 529 s on 16 vCPUs (AMD EPYC).", "PBEsol transmission in our DFT code (54 atoms): 540 s on 16 vCPUs (Intel Xeon).", "LAK transmission in our DFT code (54 atoms): 1,200 s on 16 vCPUs (Intel Xeon 6975P-C).", "PBEsol+SOC transmission in our DFT code (54 atoms): 2,012 s on 32 vCPUs (AMD EPYC)."]}